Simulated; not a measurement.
{"formula": "CaAcRhZn", "space_group": "Amm2", "property": "orbital make-up of the electronic states", "method": {"name": "r²SCAN, with Löwdin's projections of the states", "program": "our DFT code", "known_error": "In our tests on 61 crystals, our DFT code and VASP agreed within 0.05 eV on a centre and 1 point on a share nine times in ten, but another choice of orbitals often changes a share by 10 to 60% of itself, and typically moves a centre by 0.1 eV, or by 0.3 for an early metal's d and 0.7 for a metal's p."}, "notes": ["Our DFT code projects the states on free atoms' orbitals, made orthogonal by Löwdin's method, and our own script averages over energy, so counts and shares are approximate.", "A shell's centre is the mean energy of the middle 80% of its filled states, over all its element's atoms, and its marks are the means around their 10% and 90% points. Its count includes its share of the bonds, so a formally empty shell has one too.", "In our tests against measurement (in arXiv:1505.05245 and arXiv:2007.11150), r²SCAN put the d states of Zn and Cd 1.6 to 3.2 eV too high.", "Energies are from the Fermi level, and states are counted down to −12 eV, or −17 for Ac 6d and Zn 3d. A shell may have gaps between its marks, so its centre is a mean and needn't be a level. Weight in a distant band can pull a mark far out, and the centre too.", "Densities of states are of both spins, and are converged to about 5%, except beside narrow peaks and in dips. Those at the Fermi level are averaged over about 0.1 eV, so beside a steep edge they take in its tail.", "The rest of the states lies in shells that aren't named, such as most elements' outer s, or in no orbital, as between the atoms. Most metals' empty p shells aren't projected on, so their neighbours' counts and shares take in part of that weight.", "The empty d shell of Ca is projected on for the shares, and not for the counts.", "The d shells of Ca and Ac are wide enough to take in part of the neighbours' states, so their weight in the filled states and at the Fermi level can be too high.", "The f shell of Ac is empty in the free atom, so its count is mixed in from other states, and its weight in the filled states and at the Fermi level depends much on the projection.", "The values leave out spin–orbit coupling."], "structure": {"cell": {"a": 4.2, "b": 4.249, "c": 11.689}, "sites": [["Ca", "2a", 0, 0, 0], ["Ac", "2b", 0.5, 0, 0.2758], ["Rh", "2a", 0, 0, 0.7072], ["Zn", "2b", 0.5, 0, 0.5722]], "relaxed_in": "r²SCAN", "starting_structure": "a calculated one from the Alexandria database"}, "values": {"filled_shells": {"Ac 6d": {"electrons_per_atom": 2.5, "centre_eV": -2.03, "lower_mark_eV": -4.4, "upper_mark_eV": -0.3}, "Ac 5f": {"electrons_per_atom": 0.4, "centre_eV": -1.72, "lower_mark_eV": -4.2, "upper_mark_eV": -0.2}, "Rh 4d": {"electrons_per_atom": 8.6, "centre_eV": -2.13, "lower_mark_eV": -2.9, "upper_mark_eV": -1.4}, "Zn 3d": {"electrons_per_atom": 10.0, "centre_eV": -7.34, "lower_mark_eV": -7.4, "upper_mark_eV": -7.3}}, "states_at_the_fermi_level_per_eV_per_atom": 0.58, "mean_states_per_eV_per_atom_in_ranges_from_the_fermi_level": {"−1.5 to 0 eV": 0.58, "−0.3 to 0 eV": 0.61, "0 to 0.3 eV": 0.56, "0 to 1.5 eV": 0.8}, "shares_at_the_fermi_level_percent": {"Ac 6d": 36, "Ca 3d": 17, "Rh 4d": 11, "Ac 5f": 7, "the rest": 29}, "states_at_the_fermi_level_per_eV_per_atom_of_its_element": {"Ca 3d": 0.39, "Ac 6d": 0.83, "Ac 5f": 0.15, "Rh 4d": 0.26, "Zn 3d": 0.008}}, "ground_state": {"method": "r²SCAN", "program": "our DFT code", "energy_above_hull_meV_per_atom": 0, "magnetic_order": "none"}, "notes_on_the_results": {"notes": ["Within 1.5 eV of the Fermi level the density of states, per eV and atom and averaged over about 0.1 eV, is highest (1.18) at −1.35 eV. Within 1.5 eV of the Fermi level it is lowest (0.16) at −1.00 eV."]}, "run_times": {"this_property": ["Our DFT code, r²SCAN single point with density of states, 2 runs (4 atoms, 9×9×9 k-mesh, 4,624-point k-mesh for the density of states): 44 to 59 s each on 16 vCPUs (Intel Xeon).", "Of these, the runs added for the analysis of the shells (methods run: r²SCAN) used 16 vCPU-minutes.", "Of these, the runs added for the analysis of the Fermi level (methods run: r²SCAN) used 12 vCPU-minutes.", "A calculation may also rest on runs that weren't added for it."]}}